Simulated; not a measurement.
{"formula": "Cr2AlC", "space_group": "P6_3/mmc", "property": "the elastic constants, and the bulk, shear and Young's moduli", "method": {"name": "small strains, starting from the crystal as relaxed in optB88-vdW", "program": "VASP 6.6.1", "run_in": "optB88-vdW", "as_run": ["VASP strained the relaxed crystal, in optB88-vdW."], "in_general": "The cell is strained slightly along each independent direction, its atoms are relaxed, and the elastic constants are read from the stresses, in the ground state's own method and magnetic order. The moduli are Hill's means for a dense polycrystal at 0 K. They say how a perfect crystal gives at first, and nothing of when it yields or breaks. Our DFT code, VASP or ABINIT gives the forces and stresses, and our own scripts fit the constants to them. Outside our DFT code they also relax the atoms, and they correct VASP's stress for its cutoff."}, "notes": ["VASP strained the relaxed crystal, in optB88-vdW."], "structure": {"cell": {"a": 2.85, "c": 12.67}, "sites": [["Cr", "4f", "1/3", "2/3", 0.5852], ["Al", "2c", "1/3", "2/3", 0.25], ["C", "2a", 0, 0, 0]], "relaxed_in": "optB88-vdW", "starting_structure": "a calculated one from the Materials Project"}, "values": {"bulk_modulus_in_GPa": 174, "shear_modulus_in_GPa": 129, "Young's_modulus_in_GPa": 309}, "notes_on_the_results": {"notes": ["Elastic constants in GPa (atoms relaxed under strains of about 2%, x along a and y in the plane of a and b, averaged over magnetic domains): C₁₁ = 342, C₁₂ = 71.6, C₁₃ = 99.2, C₃₃ = 344, C₄₄ = 128.", "A polycrystal, by Hill's mean: bulk modulus 174 GPa, shear modulus 129 GPa, Young's modulus 309 GPa, Poisson's ratio 0.20."]}, "run_times": {"this_calculation": ["The learned potential PET-OMat, finite-difference Hessian to precondition DFT's relaxation, 7 runs (16 atoms): 10 to 14 s each on 4 vCPUs (Intel Xeon), summing to 84 s.", "VASP, optB88-vdW relaxation in a fixed cell for the elastic constants, 7 runs (16 atoms, 1,200 k-points, spin-polarised, 3 steps): 32 min to 2.3 h each on 32 vCPUs, summing to 9.2 h.", "Together these used 294 vCPU-hours."]}}